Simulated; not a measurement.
{"capacitor": "A film of polar (Pca2₁) HfO₂ (001), 8 cation planes thick, at the polar bulk's lattice, between N-ended MoN(0001) electrodes", "model": "It's a periodic stack at 0 K, which starts as one domain with abrupt, coherent interfaces, though the search may move their outermost anions. One slab of the electrode joins the film's top to the next image's bottom, which shorts the capacitor. The cell's area is 78.5 Å², each plane has 6 of the film's cations, and the electrodes are strained onto it. Unless a change is named, the film starts stoichiometric, with each face ending in half of a plane of O, one for each outermost cation. Polarisation is counted from the cubic fluorite's, with every O kept between its two planes of cations.", "method": "Plane-wave PAW DFT in VASP 6.6.1 at 520 eV, with 2 irreducible k-points, Gaussian smearing of 0.15 eV and no spin. For each face the learned potential PET-MAD proposed structures, from a basin-hopping search of the registry and the outermost atoms' places, at one orientation of the electrode. Where it found several low ones, they were ranked by three DFT steps each, in a film of 6 cation planes whose middle was held as in the bulk. The whole stack's atoms and its third cell vector were then relaxed in r²SCAN+rVV10, with PET-MAD proposing the steps. Every other method is a single point on that structure. A barrier is the distance from the Fermi level to the film's band edge, extrapolated to its outermost cations along the straight line of the electrostatic potential at its middle's atoms, whose slope is the field. In a polar (001) fluorite that line is fitted with a tail from each face, which falls to 31% a plane, so its field is the one that the middle would have without the faces' distortions. r²SCAN+rVV10's edges are those of a crystal that repeats the film's middle, on a Γ-centred mesh and without spin–orbit coupling. Each other method's edges are those, moved by its difference from r²SCAN+rVV10 in the bulk. r²SCAN+rVV10, PBEsol, LDA and RPBE, whose gaps are too small, are each self-consistent in the whole stack. The values with HSE06's edges keep r²SCAN+rVV10's potential and Fermi level in the stack. The polarisation is the Berry phase of the crystal that repeats the middle, and the displacement field adds the electrons' response to the film's field, by PBEsol's optical permittivity. A layer's offset is null where it lacks a fifth or more of the bulk's anions. A contact is a pair within 1.2 times the sum of its covalent radii, and isn't a bond where anions lie between two metals.", "known_errors": "These ideal interfaces miss our marks against measured ones, which are rough, oxidised and full of defects. Our 52 barriers with HSE06's edges are a mean of 0.6 eV (28%) off, counting three that we couldn't calculate as wholly wrong, and their changes between electrodes 0.47 eV (94%), with 71% of signs right. In GaN the Fermi level always came out too near the valence band, by up to 1.2 eV. In our own tests, HSE06 in the whole stack differed from its edges alone by a mean of 0.15 eV, and by up to 0.7 (25%). An electrode twice as thick moved two stacks' barriers by up to 0.07 eV (3%), and Quantum ESPRESSO matched VASP's PBEsol barriers to a mean of 0.01 eV (under 1%). The barriers' changes on switching also miss our mark. Eight are a mean of 0.7 eV (130%) from measured ones, which is worse than guessing no change. SrRuO₃'s screening length on BaTiO₃ is 2.1 and 3.4 times two measured ones. An electrode twice as thick moved two stacks' changes by 0.05 eV (14 and 10%). Faces of nearly the same energy can have very different barriers, and the search can miss a lower one. Between HfO₂, Hf₀.₅Zr₀.₅O₂ and ZrO₂ on one electrode, beyond the usual shift between those films, 30% of the barriers differed by over 0.25 eV (14% of their mean), and the worst by 2.5 eV, which can reverse the change on switching. So such a difference may come from the face that was found, and not from the film or electrode.", "numerical_checks": "The relaxation took 15 DFT points, and left a largest force of 0.034 eV/Å. A single point with spin ended with no moment over 0.05 µB.", "doubts": ["The electrode is strained by up to 5.7%.", "Some of these results are doubtful; see the notes after them."], "the_film's_bulk": {"lattice": "stress-free", "atoms_in_its_cell": 12, "that_cell's_r²SCAN+rVV10_edges_A": [5.221, 5.012, 5.035], "angles_deg": [90.0, 90.0, 90.0], "gaps_eV": {"r²SCAN+rVV10": 4.95, "PBEsol": 4.36, "LDA": 4.28, "RPBE": 4.54, "TASK": 5.82, "HSE06": 6.12}, "the_polar_phase's_r²SCAN+rVV10_polarisation_across_the_film_uC_per_cm2": 54.8, "its_PBEsol_optical_permittivity": 5.0}, "the_electrodes": {"crystal": "NiAs-type MoN", "face": "N-ended MoN(0001)", "r²SCAN+rVV10_bulk_a_b_c_A": [2.852, 2.852, 5.681], "principal_strains_to_fit_the_film_percent": [5.7, 5.4], "atomic_planes": 7, "atoms_in_its_first_plane": {"N": 10}}, "polarised_upwards": {"outcome": "Its middle is no longer one crystal: its layers differ, or its cells side by side do, as in domains. So no barrier or polarisation is given.", "between_the_outermost_cation_planes_A": 17.34, "r²SCAN+rVV10_cation_planes_from_the_bottom": {"height_A": [0.0, 2.48, 4.99, 7.5, 10.01, 12.5, 14.96, 17.34], "cations'_offset_above_their_layer's_anions_A": [null, 0.49, 0.51, 0.53, 0.54, 0.54, 0.55, null], "that_offset_in_the_bulk_A": [0.29, 0.29, 0.29, 0.29, 0.29, 0.29, 0.29, 0.29], "states_at_the_Fermi_level_per_eV_and_cation": [0.013, 0.00054, 6.4e-05, 5.4e-06, 1.1e-05, 0.00013, 0.0012, 0.02], "nearest_phase_of_each_pair_of_neighbouring_layers": ["polar upwards, but distorted", "polar upwards, but distorted", "polar upwards, but distorted", "polar upwards, but distorted", "polar upwards, but distorted", "polar upwards, but distorted", "polar upwards, but distorted"], "cations'_mean_Bader_charge_e": [2.62, 2.65, 2.66, 2.66, 2.66, 2.66, 2.65, 2.57]}, "r²SCAN+rVV10_interfaces": {"bottom": {"outermost_cations_to_the_electrode's_first_plane_A": 3.71, "that_plane's_buckling_A": 0.27, "outermost_non-metals'_heights_beyond_those_cations_A": {"O": [1.29, 1.29, 1.35, 1.38, 1.39, 1.46]}, "contacts_from_the_film_to_the_electrode": [{"pair": "O–Mo", "per_nm2": 7.6, "shortest_and_mean_A": [1.89, 1.99]}, {"pair": "Hf–Mo", "per_nm2": 7.6, "shortest_and_mean_A": [3.13, 3.5]}], "the_film_is_reconstructed_here": "Its atoms under the outermost cations lie up to 1.1 Å from the bulk's sites.", "Bader_charge_of_the_electrode's_nearer_half_e_per_nm2": 2.29, "outermost_non-metals'_mean_Bader_charges_e": {"O": -1.16}, "search": "PET-MAD relaxed 192 structures, and DFT tried 4. In J/m² over the chosen one they had 0.25, 0.07, 0.00, 0.05 in r²SCAN+rVV10, roughly, and -0.03, -0.02, 0.00, 0.01 on PET-MAD."}, "top": {"outermost_cations_to_the_electrode's_first_plane_A": 1.95, "that_plane's_buckling_A": 0.21, "outermost_non-metals'_heights_beyond_those_cations_A": {"O": [-0.51, -0.46, -0.29, -0.27, -0.19, 0.18]}, "contacts_from_the_film_to_the_electrode": [{"pair": "O–Mo", "per_nm2": 1.3, "shortest_and_mean_A": [1.97, 1.97]}, {"pair": "Hf–N", "per_nm2": 15.3, "shortest_and_mean_A": [2.11, 2.44]}, {"pair": "Hf–Mo", "per_nm2": 15.3, "shortest_and_mean_A": [2.98, 3.42]}], "the_film_is_reconstructed_here": "Its atoms under the outermost cations lie up to 1.3 Å from the bulk's sites.", "Bader_charge_of_the_electrode's_nearer_half_e_per_nm2": -4.1, "outermost_non-metals'_mean_Bader_charges_e": {"O": -1.24}, "search": "PET-MAD relaxed 192 structures, and DFT tried 4. In J/m² over the chosen one they had 0.11, 0.00, 0.30, 0.15 in r²SCAN+rVV10, roughly, and -0.03, 0.00, 0.00, 0.01 on PET-MAD."}}, "r²SCAN+rVV10_structure": {"formula": "O96Hf48N40Mo30", "cell_A": [[5.221, 0.0, 0.0], [0.0, 15.035, 0.0], [0.536, -2.701, 30.648]], "only_these_atoms_are_printed": "those from 0.7 Å inside the outermost cations' planes to 3.7 Å outside", "atoms_x_y_z_A": "N 3.06 6.96 -3.69; N 3.07 1.17 -3.61; N 0.56 5.73 -3.59; N 3.38 4.05 -3.55; Mo 5.19 3.98 -3.11; Mo 2.48 8.59 -2.85; Mo 2.27 14.68 -2.69; O 1.43 0.97 -1.46; O 1.13 13.47 -1.39; O 3.60 13.97 -1.38; O 3.77 8.58 -1.35; O 0.41 3.73 -1.29; O 1.34 8.89 -1.29; O 3.16 5.73 -0.45; Hf 5.17 14.75 -0.20; Hf 5.06 9.68 -0.04; Hf 2.45 12.60 -0.04; Hf 2.11 2.32 0.01; O 0.54 6.77 0.01; Hf 2.42 7.50 0.09; Hf 4.91 5.03 0.20; O 3.36 10.83 0.41; O 0.73 11.49 0.49; O 3.29 0.84 0.58; O 1.85 6.59 16.83; O 4.44 5.76 16.88; O 4.66 0.50 17.05; O 1.98 1.70 17.07; O 4.71 10.49 17.15; Hf 0.11 12.38 17.17; Hf 2.82 9.81 17.24; Hf 0.11 2.34 17.29; Hf 2.77 14.98 17.36; Hf 2.71 4.90 17.43; O 2.14 11.71 17.52; Hf 0.16 7.42 17.55; N 3.46 13.57 19.19; N 0.87 8.76 19.26; N 0.82 2.88 19.27; N 0.92 5.85 19.28; N 3.59 7.33 19.28; N 0.47 11.93 19.29; N 3.47 1.36 19.30; N 0.92 14.92 19.31; N 3.47 4.34 19.31; N 3.38 10.30 19.40; Mo 2.43 11.97 19.45; Mo 2.60 2.84 20.48; Mo 0.01 4.36 20.49; Mo 5.20 1.36 20.51; Mo 2.64 8.77 20.52; Mo 0.04 7.31 20.53; Mo 5.17 10.31 20.53; Mo 5.18 13.46 20.53; Mo 2.59 14.95 20.53; Mo 2.65 5.85 20.53"}}, "notes_on_the_results": {"doubts": ["In this stack, the film didn't keep its starting state throughout. Its middle is no longer one crystal: its layers differ, or its cells side by side do, as in domains. So no barrier or polarisation is given.", "In this stack, the bottom electrode's plane 2, counted from the film, rearranged, with atoms 0.9 Å (rms) from its crystal's sites.", "In this stack, the top electrode's plane 1, counted from the film, slid over the next by 1.7 Å, out of its crystal's stacking."]}, "run_times": ["r²SCAN+rVV10 relaxation of the film's bulk crystal in VASP (12 atoms): 678 s on 32 vCPUs (AMD EPYC).", "r²SCAN+rVV10, PBEsol, LDA, RPBE, TASK band edges of the film's bulk crystal in VASP (12 atoms): 100 s on 32 vCPUs (AMD EPYC).", "HSE06 band edges of the film's bulk crystal in VASP (12 atoms): 1,671 s on 32 vCPUs (AMD EPYC).", "r²SCAN+rVV10 Berry phases and PBEsol optical permittivity of the film's bulk crystal in VASP (12 atoms): 1,045 s on 32 vCPUs (AMD EPYC).", "r²SCAN+rVV10 relaxation of an electrode's bulk crystal in VASP (4 atoms): 337 s on 16 vCPUs (Intel Xeon).", "search for an interface's structure with the learned potential PET-MAD, 2 runs (142 atoms): 665 to 909 s each on 32 vCPUs (AMD EPYC, Intel Xeon).", "first relaxation of a capacitor with the learned potential PET-MAD, 8 runs (178 to 214 atoms): 19 to 41 s each on 8 vCPUs (AMD EPYC, Intel Xeon).", "r²SCAN+rVV10 relaxation of a capacitor in VASP, with steps from PET-MAD, 9 runs (178 to 214 atoms): 1,861 to 8,326 s each on 32 vCPUs (AMD EPYC, Intel Xeon).", "r²SCAN+rVV10 single point of a capacitor in VASP, with Bader charges by critic2 (214 atoms): 1,704 s on 32 vCPUs (AMD EPYC).", "PBEsol, LDA, RPBE single points of a capacitor in VASP (214 atoms): 1,923 s on 32 vCPUs (Intel Xeon).", "PBEsol single point of a capacitor in VASP (214 atoms): 1,319 s on 32 vCPUs (AMD EPYC).", "r²SCAN+rVV10 single point of a capacitor with spin in VASP (214 atoms): 2,762 s on 32 vCPUs (AMD EPYC).", "TASK single point of a capacitor in VASP (214 atoms): 1,328 s on 32 vCPUs (Intel Xeon).", "fit of a crystal to the film's middle: 1 s on 32 vCPUs (AMD EPYC)."]}